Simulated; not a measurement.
{"formula": "KAg3Mn(CN)6", "space_group": "P312", "property": "Bader charges", "method": {"name": "r²SCAN, with Bader's analysis of the density", "program": "our DFT code", "known_error": "In our tests on over 100 crystals, our DFT code's and VASP's mean charges of an element differed by 0.01 e in the median, and by about 0.3 e at most, in perchlorates, where our DFT code's match a calculation with all the electrons."}, "notes": ["A Bader charge is not an oxidation state: in a salt it's usually smaller, and in an alloy it also counts how the atoms share the space.", "Our own script averages the atoms' charges, and gives any maximum of the density on a bond between two like atoms of a non-metal or metalloid to those atoms.", "The remaining notes are on the crystal's structure and ground state.", "r²SCAN can choose the wrong magnetic order, or give one to a crystal that really has none."], "caution": "The crystal's structure or ground state is in some doubt; see the notes after the results.", "structure": {"cell": {"a": 6.757, "c": 8.212}, "sites": [["K", "1a", 0, 0, 0], ["Ag", "3k", 0.8263, 0.1737, 0.5], ["Mn", "1c", "1/3", "2/3", 0], ["C", "6l", 0.3398, 0.0166, 0.2857], ["N", "6l", 0.0756, 0.4066, 0.1643]], "relaxed_in": "r²SCAN", "starting_structure": "a measured one from the Crystallography Open Database"}, "values": {"mean_charges_e": {"K": 0.88, "Ag": 0.47, "Mn": 1.62, "C": 0.84, "N": -1.49}, "mean_basin_volumes_Å3": {"K": 20.7, "Ag": 24.2, "Mn": 10.0, "C": 13.5, "N": 20.6}}, "ground_state": {"method": "r²SCAN", "program": "our DFT code", "energy_above_hull_meV_per_atom": 298, "magnetic_order": "antiferromagnetic"}, "notes_on_the_results": {"notes": ["The basins leave out 5% of the cell, where the density is under 0.001 electrons per bohr³.", "The remaining notes are on the crystal's structure and ground state.", "Without a U, the gap in r²SCAN of a compound with moments on an open d shell can be several times too narrow."]}, "run_times": {"this_property": ["Our DFT code, r²SCAN single point with Bader charges (34 atoms, 75 k-points, spin-polarised): 45 s on 16 vCPUs (AMD EPYC)."]}}